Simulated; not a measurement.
{"formula": "HgGa4P4Se", "space_group": "R3m", "property": "point defect", "of": {"defect": "P vacancy", "site": ["P", "3a", 0, 0, 0.0494]}, "method": {"name": "DD-RSH-CAM supercell at one k-point, with the atoms held where r²SCAN left them after a search in PBEsol, and corrected for its size", "program": "VASP 6.6.1, with our DFT code for the band gap and the permittivities, and pydefect 0.10.1 for the correction", "known_error": "Seven anion vacancies' levels were 0.2 eV from measured ones on average."}, "notes": ["The remaining notes are on the crystal's structure and ground state.", "With spin–orbit coupling a gap in r²SCAN is usually too narrow, so it needn't be nearer the real one than the gap without."], "caution": "Some of these results are doubtful; see the notes after them.", "structure": {"cell": {"a": 3.904, "c": 49.27}, "sites": [["Hg", "3a", 0, 0, 0], ["Ga", "3a", 0, 0, 0.1919], ["Ga", "3a", 0, 0, 0.398], ["Ga", "3a", 0, 0, 0.5885], ["Ga", "3a", 0, 0, 0.795], ["P", "3a", 0, 0, 0.0494], ["P", "3a", 0, 0, 0.2399], ["P", "3a", 0, 0, 0.4461], ["P", "3a", 0, 0, 0.843], ["Se", "3a", 0, 0, 0.6374]], "relaxed_in": "r²SCAN", "starting_structure": "a calculated one, made by putting other elements into a structure from the Materials Project or the Crystallography Open Database and relaxing it with the learned potential PET-OMat"}, "values": {"host_band_gap_eV": 1.75, "stable_charges": [1, 0, -1, -3], "further_charges_may_be_stable": true, "transition_levels": [{"charges": "+1/0", "above_valence_band_eV": 0.78, "below_conduction_band_eV": 0.97}, {"charges": "0/-1", "above_valence_band_eV": 1.07, "below_conduction_band_eV": 0.68}, {"charges": "-1/-3", "above_valence_band_eV": 1.72, "below_conduction_band_eV": 0.03}]}, "ground_state": {"method": "r²SCAN", "program": "our DFT code", "energy_above_hull_meV_per_atom": 29, "magnetic_order": "none"}, "notes_on_the_results": {"notes": ["Charges from +3 to −3 were calculated, in a supercell of 70 atoms whose images lie 10.3 Å apart. There, at one mean-value k-point, away from Γ, VASP relaxed 20 defect structures with PBEsol, and then, with r²SCAN, the best at each charge that the defect held. A relaxation stops, often at its first step in the second functional, once it is predicted to gain under 4 meV more in the first or 8 meV in the second, and that gain is counted. One that runs out of steps may have up to 50 meV left. The size correction (after Kumagai and Oba) uses a static permittivity of 12.9 to 14.5 by axis. Of three sites it is on the one that is lowest at a charge of +3, by 1.02 and 1.09 eV in PBEsol. Its other charges were started only there, and on another site its levels may differ. Of the four sites that P has, only three were calculated.", "VASP then ran DD-RSH-CAM on five of the defect's structures and on the perfect cell, with the atoms held. Those are the states that were stable in r²SCAN or might become so, and the hybrid hasn't tested any other charge. The valence-band top is the perfect cell's highest level, moved by r²SCAN's step from its k-point to the true top, and the gap of 1.8 eV is DD-RSH-CAM's by our DFT code. These values leave out spin–orbit coupling, which narrows the ground state's gap by 0.11 eV. DD-RSH-CAM's share of exact exchange falls from 100% at short range to 10% at long range, which is the inverse of the crystal's electronic permittivity, and is half way between at 0.4 Å.", "As the Fermi level rises through the gap, the defect's charge goes from +1 to 0, then −1, then −3. (+1/0) lies 0.78 eV above the valence-band top and 0.97 eV below the conduction-band bottom. (0/−1) lies 1.07 eV above the valence-band top and 0.68 eV below the conduction-band bottom. (−1/−3) lies 1.72 eV above the valence-band top and 0.03 eV below the conduction-band bottom. It takes more than one electron at once, but there the charge −2 lies 0.01 eV higher, so near that a negative U isn't shown.", "Counting from the valence-band top, the study from r²SCAN's energies, in HSE06's gap of 1.6 eV, has (+1/0) at 0.42 eV; (0/−1) at 0.99 eV; (−1/−2) at 1.45 eV; (−2/−3) at 1.50 eV. That puts (+1/0) 1.22 eV, (0/−1) 0.64 eV, (−1/−2) 0.18 eV and (−2/−3) 0.13 eV below HSE06's conduction-band bottom.", "At a charge of +1, one Hg atom nearby moves 1.6 Å towards the site, and then has 3 Ga at 3.02 to 3.22 Å and 3 Se at 3.47 to 3.62 Å. At a charge of 0, with one unpaired electron and 61% of the atoms' spin on two Ga and one Hg, one Hg atom nearby moves 2.3 Å, into the empty site, and then has 3 Ga at 2.62 to 2.75 Å. At a charge of −1, one Hg atom nearby moves 1.4 Å towards the site, and then has 3 Ga at 2.63 to 3.07 Å. At a charge of −3, one Hg atom nearby moves 1.1 Å towards the site, and then has 3 Ga at 2.78 to 3.02 Å and 3 Se at 3.03 to 3.26 Å.", "That near the conduction-band bottom, and at so high a charge, (−1/−3) may not lie in the gap at all, given the error of the correction for the cell's size.", "At a charge of 0 it has in effect become Hg on P's site beside a vacancy of Hg. No barrier to that change was calculated, so a plain vacancy may persist, with other levels. Only the nearest neighbours are listed, so longer bonds may be left out.", "The study in r²SCAN has these doubts, which the hybrid hasn't tested. With the Fermi level at the valence-band top, Se on P's site and a distant vacancy of Se together cost 1.7 eV less, so there this vacancy may turn into such a pair.", "The remaining notes are on the crystal's structure and ground state.", "Without spin–orbit coupling, a narrow gap in r²SCAN of a compound of Sb, Te, Hg or Tl can be too wide as well as too narrow."]}, "run_times": {"this_property": ["Our DFT code, r²SCAN DFPT permittivity and Born charges with their ground state (10 atoms, 128 k-points, 1,024-point k-mesh for the density and further k-points of its own for the field's response): 1.9 min on 16 vCPUs (AMD EPYC).", "Our DFT code, RPA@r²SCAN dielectric matrix at one q-point with its ground state (10 atoms, 4 k-points, 904 empty bands, 150 eV screening cutoff): 10 s on 16 vCPUs (AMD EPYC).", "Our DFT code, DD-RSH-CAM single point (10 atoms, 100 k-points): 30 min on 16 vCPUs (AMD EPYC).", "Our DFT code, DD-RSH-CAM's screened stand-in single point with band energies (10 atoms, 100 k-points, bands at 2 k-points): 37 min on 16 vCPUs (AMD EPYC).", "Our DFT code, r²SCAN single point (10 atoms, 49 k-points): 11 s on 4 vCPUs (AMD EPYC).", "Our DFT code, HSE06 single point with band energies (10 atoms, 100 k-points, bands at 2 k-points): 40 min on 16 vCPUs (AMD EPYC).", "Our DFT code, r²SCAN single point with band energies (10 atoms, 121 k-points, bands at 4 k-points): 13 s on 4 vCPUs (AMD EPYC).", "Our DFT code, r²SCAN DFPT Γ-point phonons, permittivity and Born charges with their ground state (10 atoms, 128 k-points, 1,024-point k-mesh for the density and further k-points of its own for the field's response): 2.3 min on 16 vCPUs (AMD EPYC).", "pydefect, finite-size charge corrections, 25 runs: 2 to 3 s each on 4 vCPUs (AMD EPYC), summing to 68 s.", "Its runs, timed or not, include those on the perfect crystal, and the semilocal search for the defect's structures."]}}